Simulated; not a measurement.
{"formula": "Y4Mo4O11", "space_group": "Pbam", "property": "orbital make-up of the electronic states", "method": {"name": "r²SCAN+U (U = 2.7 eV on Mo), with Löwdin's projections of the states", "program": "our DFT code", "known_error": "In our tests on eleven compounds of Cr to Ni, VASP's U, which acts on other orbitals than our DFT code's, gave the d states 1 to 9 points more of the valence edge, in one made the lowest empty state another band's, and moved the d states' centre up by up to 0.4 eV and the anion's p down by up to 0.6 in the five where those were compared, while another choice of orbitals often changes a share by 10 to 60% of itself."}, "notes": ["Our DFT code projects the states on free atoms' orbitals, made orthogonal by Löwdin's method, and our own script averages over energy, so counts and shares are approximate.", "A shell's centre is the mean energy of the middle 80% of its filled states, over all its element's atoms, and its marks are the means around their 10% and 90% points. Its count includes its share of the bonds, so a formally empty shell has one too.", "What a shell has below the lowest energy that is counted, as in the 2s bands of N, O and F, is left out, so its count can be short.", "Energies are from the valence-band top, and states are counted down to −12 eV. A shell may have gaps between its marks, so its centre is a mean and needn't be a level. Weight in a distant band can pull a mark far out, and the centre too.", "The U lowers the filled states of the shell that it acts on and raises the empty ones, so these figures depend on its size.", "The shares of the highest filled and the lowest empty state are means over any states that are degenerate with them. Those within 0.3 eV can differ, since a flatter band nearby can outweigh that state.", "The rest of the states lies in shells that aren't named, such as most elements' outer s, or in no orbital, as between the atoms. Most metals' empty p shells aren't projected on, so their neighbours' counts and shares take in part of that weight.", "The d shell of Y is wide enough to take in part of the neighbours' states, so its weight in the filled states can be too high.", "The remaining notes are on the crystal's structure and ground state.", "The gap in r²SCAN+U may be too narrow, but a U on Mo or W can also open a gap in a crystal that is really a metal.", "r²SCAN+U can choose the wrong magnetic order, or give one to a crystal that really has none."], "caution": "The crystal's structure or ground state is in some doubt; see the notes after the results.", "values": {"filled_shells": {"Y 4d": {"electrons_per_atom": 1.2, "centre_eV": -3.73, "lower_mark_eV": -5.5, "upper_mark_eV": -2.2}, "Mo 4d": {"electrons_per_atom": 4.3, "centre_eV": -3.29, "lower_mark_eV": -6.2, "upper_mark_eV": -0.6}, "O 2p": {"electrons_per_atom": 4.9, "centre_eV": -3.69, "lower_mark_eV": -5.8, "upper_mark_eV": -1.7}}, "shares_within_0.3_eV_of_the_valence_band_top_percent": {"Mo 4d": 67, "O 2p": 28, "Y 4d": 1, "the rest": 4}, "shares_within_0.3_eV_of_the_conduction_band_bottom_percent": {"Mo 4d": 79, "O 2p": 13, "Y 4d": 2, "the rest": 6}, "shares_of_the_highest_filled_state_percent": {"Mo 4d": 65, "O 2p": 30, "Y 4d": 1, "the rest": 3}, "shares_of_the_lowest_empty_state_percent": {"Mo 4d": 80, "O 2p": 13, "Y 4d": 2, "the rest": 5}}, "structure": {"cell": {"a": 10.779, "b": 16.025, "c": 5.792}, "sites": [["Y", "4g", 0.0804, 0.0977, 0], ["Y", "4g", 0.1785, 0.7752, 0], ["Y", "4h", 0.1015, 0.2356, 0.5], ["Y", "4h", 0.1112, 0.9207, 0.5], ["Mo", "4g", 0.0995, 0.4276, 0], ["Mo", "4h", 0.0946, 0.4329, 0.5], ["Mo", "8i", 0.1374, 0.5879, 0.2528], ["O", "4e", 0, 0, 0.2524], ["O", "4g", 0.0469, 0.6589, 0], ["O", "4g", 0.2364, 0.5205, 0], ["O", "4h", 0.0407, 0.6579, 0.5], ["O", "4h", 0.2377, 0.5198, 0.5], ["O", "8i", 0.0349, 0.8269, 0.251], ["O", "8i", 0.1946, 0.3593, 0.2585], ["O", "8i", 0.2271, 0.1748, 0.2375]], "relaxed_in": "r²SCAN+U (U = 2.7 eV on Mo)", "starting_structure": "a measured one from the Crystallography Open Database"}, "ground_state": {"method": "r²SCAN+U", "program": "our DFT code", "energy_above_hull_meV_per_atom": 107, "magnetic_order": "antiferromagnetic"}, "notes_on_the_results": {"notes": ["The remaining notes are on the crystal's structure and ground state.", "The lowest calculated mixture of competing phases rests on the fitted energy of Mo, with which that metal's compounds are usually off by 0.1 eV for each of its atoms, and seldom by over 0.3. Alloys and other metal-rich compounds of Mo are left out in r²SCAN+U, and one of them might lower the mixture.", "In its magnetic order, a distortion shifts atoms by up to 0.03 Å, which is averaged out in the structure that is given.", "The electrons with a U may settle in several states, and this is the lowest that a search found in this cell.", "A U works against bonds between atoms of Mo or W, and favours moments in their place: in our tests with r²SCAN, it removed the pairs of MoO₂'s measured structure, and took the real La₂Mo₂O₇ from 9 to 67 meV per atom above the hull. Here such atoms have moments and lie near enough to bond, so those moments, the structure and any gap may be false, and the crystal may seem more stable than it is."]}, "run_times": {"this_property": ["Our DFT code, r²SCAN+U single point with density of states (76 atoms, 45 k-points, 240-point k-mesh for the density of states, spin-polarised): 52 min on 16 vCPUs (AMD EPYC)."]}}